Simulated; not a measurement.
{"series": "surface segregation, as the crystal changes (dopant: Sn; face: (001)-2×1; cover: none; strain: strained by −3.0% in its plane)", "what_changes": "the crystal", "about": "These values are gathered from the members' own records, and the series may have further members that aren't given here. A pair of members is compared in the methods that have both. The methods disagree on it if two put it in opposite orders, each by more than any stated margin, and it's otherwise too close to tell if one is within that margin. Signs are counted likewise. A percentage is null where the mean size is within the margin. Agreement between methods doesn't show that they're right.", "quantities": [{"quantity": "the segregation energy from a deep layer to the lowest site in the outermost layer of the atoms that it replaces, with any cover left in place, in eV", "methods_and_checks": ["Plane-wave PAW DFT on slabs in the DFT code, with no zero-point terms. The structures were relaxed with r²SCAN+rVV10, and any other method is a single point on those. This sort of step missed our check against measurements. Against 6 measured segregation enthalpies on Si(001) and Ge(001), r²SCAN+rVV10 was off by 0.29 eV on average (53% of their mean size), and too low in 4. On the same structures the error was 0.30 eV (53%) in HSE06-D3(BJ), 0.26 eV (47%) in rev-vdW-DF2, 0.28 eV (51%) in RPBE. Of 9 differences over 0.3 eV between those cases, r²SCAN+rVV10 had the right sign in 8, and was off by 0.39 eV (72%) on average. The references are all one laboratory's, from growth that may not have reached equilibrium, and no compound was checked. RPBE has no dispersion term, so can put a state that dispersion binds, as it does a large adsorbed molecule, far too high. The methods' agreement is therefore also counted without it. "], "members": [{"member": "Ge, in a cell of four dimers", "note": "Its own record lists a doubt.", "r²SCAN+rVV10": -0.62, "HSE06-D3(BJ)": -0.56, "rev-vdW-DF2": -0.62, "RPBE": -0.63}, {"member": "Si", "r²SCAN+rVV10": -1.16, "HSE06-D3(BJ)": -1.1, "rev-vdW-DF2": -1.25, "RPBE": -1.28}], "agreement": {"margin": 0.03, "all methods but RPBE": {"on_each_member's_sign": {"agree": 2, "disagree": 0}, "on_each_pair's_order": {"agree": 1, "disagree": 0}}, "all methods": {"on_each_member's_sign": {"agree": 2, "disagree": 0}, "on_each_pair's_order": {"agree": 1, "disagree": 0}}, "HSE06-D3(BJ) against r²SCAN+rVV10": {"on_each_member's_sign": {"agree": 2, "disagree": 0}, "on_each_pair's_order": {"agree": 1, "disagree": 0}, "mean_difference": 0.06, "mean_absolute_difference_as_percent_of_the_mean_size": 6.7, "mean_absolute_difference_in_changes_between_members_as_percent_of_their_mean_size": 0.0}, "rev-vdW-DF2 against r²SCAN+rVV10": {"on_each_member's_sign": {"agree": 2, "disagree": 0}, "on_each_pair's_order": {"agree": 1, "disagree": 0}, "mean_difference": -0.045, "mean_absolute_difference_as_percent_of_the_mean_size": 5.1, "mean_absolute_difference_in_changes_between_members_as_percent_of_their_mean_size": 16.7}, "RPBE against r²SCAN+rVV10": {"on_each_member's_sign": {"agree": 2, "disagree": 0}, "on_each_pair's_order": {"agree": 1, "disagree": 0}, "mean_difference": -0.065, "mean_absolute_difference_as_percent_of_the_mean_size": 7.3, "mean_absolute_difference_in_changes_between_members_as_percent_of_their_mean_size": 20.4}}}, {"quantity": "the segregation energy from a deep layer to the lowest site in the second outermost layer of the atoms that it replaces, with any cover left in place, in eV", "methods_and_checks": ["Plane-wave PAW DFT on slabs in the DFT code, with no zero-point terms. The structures were relaxed with r²SCAN+rVV10, and any other method is a single point on those. This sort of step missed our check against measurements. Against 6 measured segregation enthalpies on Si(001) and Ge(001), r²SCAN+rVV10 was off by 0.29 eV on average (53% of their mean size), and too low in 4. On the same structures the error was 0.30 eV (53%) in HSE06-D3(BJ), 0.26 eV (47%) in rev-vdW-DF2, 0.28 eV (51%) in RPBE. Of 9 differences over 0.3 eV between those cases, r²SCAN+rVV10 had the right sign in 8, and was off by 0.39 eV (72%) on average. The references are all one laboratory's, from growth that may not have reached equilibrium, and no compound was checked. RPBE has no dispersion term, so can put a state that dispersion binds, as it does a large adsorbed molecule, far too high. The methods' agreement is therefore also counted without it. "], "members": [{"member": "Ge, in a cell of four dimers", "note": "Its own record lists a doubt.", "r²SCAN+rVV10": -0.28, "HSE06-D3(BJ)": -0.2, "rev-vdW-DF2": -0.3, "RPBE": -0.3}, {"member": "Si", "r²SCAN+rVV10": -0.35, "HSE06-D3(BJ)": -0.27, "rev-vdW-DF2": -0.4, "RPBE": -0.4}], "agreement": {"margin": 0.03, "all methods but RPBE": {"on_each_member's_sign": {"agree": 2, "disagree": 0}, "on_each_pair's_order": {"agree": 1, "disagree": 0}}, "all methods": {"on_each_member's_sign": {"agree": 2, "disagree": 0}, "on_each_pair's_order": {"agree": 1, "disagree": 0}}, "HSE06-D3(BJ) against r²SCAN+rVV10": {"on_each_member's_sign": {"agree": 2, "disagree": 0}, "on_each_pair's_order": {"agree": 1, "disagree": 0}, "mean_difference": 0.08, "mean_absolute_difference_as_percent_of_the_mean_size": 25.4, "mean_absolute_difference_in_changes_between_members_as_percent_of_their_mean_size": 0.0}, "rev-vdW-DF2 against r²SCAN+rVV10": {"on_each_member's_sign": {"agree": 2, "disagree": 0}, "on_each_pair's_order": {"agree": 1, "disagree": 0}, "mean_difference": -0.035, "mean_absolute_difference_as_percent_of_the_mean_size": 11.1, "mean_absolute_difference_in_changes_between_members_as_percent_of_their_mean_size": 42.9}, "RPBE against r²SCAN+rVV10": {"on_each_member's_sign": {"agree": 2, "disagree": 0}, "on_each_pair's_order": {"agree": 1, "disagree": 0}, "mean_difference": -0.035, "mean_absolute_difference_as_percent_of_the_mean_size": 11.1, "mean_absolute_difference_in_changes_between_members_as_percent_of_their_mean_size": 42.9}}}]}